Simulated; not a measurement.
{"formula": "Ca3Lu4O9", "space_group": "R3", "property": "Pockels effect", "method": {"name": "r²SCAN perturbation theory for χ⁽²⁾, the Raman tensors, the Born charges and the vibrations at Γ, in a clamped cell at 0 K and at low optical frequency", "program": "The DFT code, with our own scripts for combining those by Veithen, Gonze and Ghosez's formula", "known_error": "In our tests on ten bulk crystals with gaps over 1.5 eV in r²SCAN, a main entry was typically 16% from the measured one and 0.6 to 1.3 times it, but three or four times off against films of AlN and GaN, and other entries were rougher."}, "notes": ["r is in Voigt's notation, with x along a and z along c. Symmetry gives the entries that aren't listed, and all change sign in the inverted crystal.", "Each largest value is over all polarisations of the light and directions of the field. The field's sense, which isn't given, is the one that makes r positive, and its parts' signs follow that.", "A field E changes the refractive index n by −n³rE/2.", "The remaining notes are on the crystal's structure and ground state.", "The gap in r²SCAN is typically 20 to 30% too narrow, by our tests."], "values": {"largest_r_pm_per_V": 1.99, "largest_n3r_pm_per_V": 14.1, "largest_n3r_over_the_permittivity_along_the_field_pm_per_V": 0.98, "of_the_largest_r": {"light_polarised": "at θ = 76° from z and φ = 57° from x", "field": "at θ = 85° from z and φ = 62° from x", "electrons_part_pm_per_V": 0.55, "ions_part_pm_per_V": 1.44, "clamped_permittivity_along_the_field": 14.4, "vibrations_that_give_most": [{"frequency_cm-1": 168, "part_pm_per_V": 0.53, "kinetic_energy": "50% on Lu, 39% on O and 12% on Ca"}, {"frequency_cm-1": 360, "part_pm_per_V": 0.3, "kinetic_energy": "87% on O"}, {"frequency_cm-1": 402, "part_pm_per_V": 0.21, "kinetic_energy": "98% on O"}]}, "r_pm_per_V": {"r11": 1.86, "r33": -1.17, "r51": -0.48, "r22": 0.15, "r13": -0.12, "r41": 0.04}, "electrons_parts_pm_per_V": {"r11": 0.57, "r33": -0.04, "r51": -0.01, "r22": 0.07, "r13": -0.01, "r41": 0.0}, "ions_parts_pm_per_V": {"r11": 1.28, "r33": -1.13, "r51": -0.47, "r22": 0.09, "r13": -0.11, "r41": 0.04}, "refractive_indices_for_light_polarised": {"across c": 1.922, "along c": 1.936}}, "structure": {"cell": {"a": 5.705, "c": 24.493}, "sites": [["Ca", "3a", 0, 0, 0], ["Ca", "3a", 0, 0, 0.1749], ["Ca", "3a", 0, 0, 0.5614], ["Lu", "3a", 0, 0, 0.3054], ["Lu", "3a", 0, 0, 0.4308], ["Lu", "3a", 0, 0, 0.7431], ["Lu", "3a", 0, 0, 0.8702], ["O", "9b", 0.0246, 0.7167, 0.3701], ["O", "9b", 0.0585, 0.3444, 0.4793], ["O", "9b", 0.0575, 0.7159, 0.919]], "relaxed_in": "r²SCAN", "starting_structure": "a guess, made by putting other elements into another crystal's structure, and relaxing or resizing it with learned potentials"}, "ground_state": {"method": "r²SCAN", "program": "dft", "energy_above_hull_meV_per_atom": 96, "magnetic_order": "none"}, "notes_on_the_results": {"notes": ["The electrons' response keeps r²SCAN's own gap, which is about 4.2 eV on its k-mesh, though a mesh can miss the band edges. The cell is clamped, as above its acoustic resonances, so the part that a piezoelectric strain adds is left out.", "The product n³r is largest for about the same light and field as r.", "The ratio of n³r to the clamped permittivity along the field is largest for about the same light and field as r."]}, "run_times": {"this_property": ["r²SCAN DFPT Raman tensors and χ⁽²⁾ with their ground state (16 atoms, 3×3×3 k-mesh, 4×4×4 k-mesh for the density and further k-points of its own for the field's response): 1.9 min on 16 vCPUs (AMD EPYC).", "r²SCAN DFPT Γ-point phonons, permittivity and Born charges with their ground state (16 atoms, 49 k-points, further k-points of its own for the field's response): 48 s on 16 vCPUs (AMD EPYC).", "Together these used 43 vCPU-minutes."]}}